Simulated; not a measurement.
{"material": "amorphous SiO₂/largely crystalline HfO₂ with an oxide layer of 50% Nb and 50% Y", "family": "dipole layers between amorphous silica and largely crystalline hafnia", "design": {"dopant": "Nb", "codopant": "Y", "share": 50}, "added_cations_1e14_per_cm2": {"Nb": 3.63, "Y": 3.63}, "method": "Learned potentials made this structure. NEP89 quenched the two films, and PET-MAD relaxed them, and then, with every mass set to 25 u, melted the middle of the stack at 5000 K, held it at 3200 K for 4.5 ps, cooled it to 1400 K in 9 ps and then to 100 K, and relaxed it. r²SCAN at 500 eV (PAW, Γ point, dipole correction) then relaxed it for up to 12 steps, towards 0.12 eV/Å. Atoms tagged 0 stayed where the potentials put them, and those tagged 2 moved as one body. The undoped stacks' and crystalline oxides' values were calculated beforehand in the DFT code, with the same PAW files. A threshold shift is the vacuum step of a blank, which is the same stack with a layer of HfO₂, less this stack's.", "check_against_measurements": "This method missed its check: for six elements, differences between mean shifts were 0.32 V off, where 0.25 was allowed and predicting no change gives 0.44. That supports a large change's direction, and not its size. The other quantities are unchecked. No measured shift was compared for Nb. Measured with Y alone, in other stacks: −0.14 V for 0.1 nm of its oxide, and −0.22 V for 0.7 nm (Zheng et al., IEEE Transactions on Electron Devices, 2022).", "limits": "There is no silicon channel, gate metal or fixed charge, and the layer was put at the interface by hand. The potentials have no explicit long-range electrostatics. PET-MAD's energies favour large dipoles more than r²SCAN's do, so it probably exaggerates differences between layers. The slab's free faces can set its gap. The melt's height is fixed by an assumed volume for each oxide, which the added thickness mostly repeats.", "note": "This is one small glass. Its step scatters from glass to glass by 0.6 to 1.2 V, depending on the layer, so only the mean of many is a prediction. A state's shares are as the DFT code divides it among the atoms, and another division would give other shares.", "zero_of_the_shifts": "The blank only adds HfO₂ to HfO₂, which should shift nothing, yet its vacuum step lies 0.26 ± 0.05 V from that of the stack with no layer, for an unknown cause. So the zero of these shifts is unsure by about that much, and those from the blank were mostly more negative than the measured ones. This layer's mean shift is negative from the blank and positive from the stack with no layer, so the calculation doesn't show which way it moves a threshold.", "threshold_shift_of_all_cells_V": {"mean": -0.158, "standard_error": 0.061, "cells": 126, "mean_from_the_stack_with_no_layer": 0.104}, "r2SCAN": {"vacuum_step_hafnia_less_silica_eV": -1.044, "slab_gap_eV": 3.284, "highest_filled_state_shares": {"Si": 0.0, "O": 0.95, "Hf": 0.05, "Nb": 0.0, "Y": 0.0}, "lowest_empty_state_shares": {"Si": 0.02, "O": 0.32, "Hf": 0.0, "Nb": 0.65, "Y": 0.01}, "threshold_shift_V": -0.329, "largest_force_left_eV_per_angstrom": 0.118, "dopants": {"Nb": {"effective_coordination_number": 4.16, "oxygen_bond_angstrom": 1.89, "share_of_its_oxygens_on_Si": 0.42, "share_of_its_oxygens_on_Hf": 0.32}, "Y": {"effective_coordination_number": 5.13, "oxygen_bond_angstrom": 2.267, "share_of_its_oxygens_on_Si": 0.44, "share_of_its_oxygens_on_Hf": 0.39}}, "Si_O_Si_bridges": 40, "oxygens_on_one_Si": 16, "O_O_bonds": 0}, "structure_from_the_learned_potentials": {"cell_angstrom": [10.5, 10.5, 29.0], "elements": "Si Si Si O Si O Si O O O O Si Si Si Si O O Si O Si Si O O Si O Si O O Si O O Si O Si O Si Si O Si Si Si O O O O O O O O Si O O O O Si O O O O O O O O O O O O O O O O O O Hf Hf O O O O O O O O O Hf O O O O O O O O Hf O O O Hf O Hf O O Hf O Hf Hf Hf O O O Hf O O Hf Hf O O Hf O O Hf Hf O O O Hf Hf O O Hf Hf O Hf O O O O Hf Hf O O Hf O O O O Nb O O O O Nb Y O O Nb Y Nb O O Y O O O Y O O O", "tags": "101111000111011101011101101001101000010001110000010101001001000001010111211112112111222122212111221211221122222222112222112121111211212112121221111111111111111111111111", "positions_angstrom": [[3.25, 6.66, 11.228], [4.583, 10.281, 6.033], [5.992, 5.826, 10.957], [0.588, 9.338, 9.604], [8.694, 1.173, 13.706], [6.159, 1.651, 10.758], [7.96, 3.932, 8.419], [3.571, 0.845, 5.275], [2.392, 4.998, 7.537], [4.3, 9.882, 13.268], [5.96, 6.749, 9.627], [8.788, 6.941, 11.88], [2.43, 1.911, 5.792], [2.885, 9.459, 12.611], [5.112, 2.808, 10.401], [2.866, 0.49, 9.555], [4.439, 0.126, 7.636], [0.806, 6.341, 12.788], [9.932, 1.533, 7.291], [7.462, 0.774, 11.019], [1.406, 0.188, 10.216], [3.81, 2.65, 11.358], [4.771, 2.489, 8.814], [8.042, 6.381, 16.546], [1.956, 9.265, 13.988], [3.667, 1.329, 8.438], [3.177, 6.351, 9.642], [2.744, 3.464, 5.364], [8.448, 7.494, 6.59], [10.085, 0.373, 13.343], [5.784, 4.261, 10.629], [3.612, 7.319, 6.32], [4.707, 6.272, 11.842], [7.721, 10.218, 5.851], [0.664, 5.128, 5.671], [2.115, 6.365, 8.368], [6.062, 6.389, 8.059], [0.525, 1.513, 10.204], [2.249, 4.91, 5.912], [8.604, 1.15, 8.145], [9.87, 1.815, 5.688], [2.09, 5.793, 11.984], [8.699, 8.037, 13.12], [9.154, 7.613, 10.45], [9.361, 3.34, 5.35], [0.924, 1.578, 5.223], [7.606, 2.42, 7.96], [9.434, 7.773, 7.868], [8.337, 8.736, 5.549], [10.239, 7.934, 9.273], [4.711, 6.505, 7.198], [7.297, 6.258, 11.834], [7.852, 10.403, 7.464], [8.427, 5.171, 15.532], [9.651, 4.77, 6.094], [9.295, 4.494, 7.666], [0.738, 6.643, 9.167], [6.132, 10.405, 5.506], [3.072, 6.178, 5.264], [7.096, 9.892, 11.685], [4.128, 8.732, 5.734], [7.008, 7.414, 7.284], [8.808, 6.131, 5.759], [6.715, 4.896, 8.048], [2.352, 7.602, 7.33], [3.119, 8.221, 11.601], [8.712, 0.802, 5.108], [3.686, 6.433, 15.526], [2.51, 1.845, 7.419], [8.521, 0.818, 9.763], [8.447, 3.93, 9.951], [8.281, 1.703, 12.2], [8.684, 1.574, 23.819], [3.15, 6.833, 19.786], [8.334, 10.03, 16.458], [10.031, 9.016, 15.459], [6.996, 9.805, 17.929], [8.653, 3.325, 21.864], [9.736, 3.231, 18.006], [7.231, 3.882, 17.784], [0.999, 8.56, 23.892], [5.43, 9.009, 15.584], [7.304, 4.988, 20.047], [2.098, 5.056, 19.824], [4.808, 5.063, 22.348], [8.687, 8.567, 23.828], [8.651, 10.314, 21.872], [9.907, 10.388, 17.647], [5.928, 3.316, 22.052], [3.438, 1.567, 23.83], [8.656, 6.825, 21.863], [1.31, 6.777, 18.105], [0.683, 6.819, 22.063], [3.405, 3.433, 19.701], [6.944, 1.919, 19.534], [9.89, 5.063, 20.1], [3.439, 8.558, 23.819], [7.397, 6.816, 23.445], [4.496, 9.84, 18.05], [10.063, 5.071, 22.35], [4.347, 6.837, 18.198], [1.78, 4.791, 16.626], [7.392, 3.32, 23.445], [3.404, 6.796, 21.87], [8.579, 6.732, 19.759], [3.427, 10.084, 19.767], [10.064, 8.566, 22.361], [3.398, 10.32, 21.874], [3.399, 3.307, 21.865], [3.437, 5.054, 23.825], [10.064, 1.568, 22.357], [0.997, 1.569, 23.887], [0.994, 5.069, 23.882], [7.395, 10.318, 23.453], [5.771, 8.194, 17.43], [4.54, 1.503, 16.645], [0.676, 3.318, 22.066], [2.148, 10.314, 23.462], [6.248, 8.564, 23.876], [0.677, 10.316, 22.079], [8.322, 3.273, 19.688], [5.889, 5.311, 18.628], [6.242, 5.067, 23.874], [6.414, 6.172, 16.8], [8.684, 5.075, 23.815], [0.645, 4.803, 18.406], [5.899, 1.048, 18.073], [7.486, 1.449, 16.727], [4.249, 1.505, 19.928], [2.147, 6.81, 23.455], [0.753, 8.785, 18.363], [1.742, 0.131, 18.684], [4.807, 1.568, 22.354], [9.849, 8.298, 19.781], [6.245, 1.573, 23.877], [9.864, 1.753, 20.213], [7.771, 0.022, 14.425], [4.815, 8.562, 22.352], [0.263, 1.542, 18.55], [5.923, 10.317, 22.068], [4.517, 8.483, 20.316], [2.148, 3.314, 23.453], [5.929, 6.813, 22.054], [4.577, 5.133, 20.261], [0.589, 7.884, 12.311], [2.068, 8.59, 16.627], [2.729, 2.75, 12.989], [3.428, 4.138, 13.854], [4.486, 3.863, 18.07], [6.837, 7.289, 19.018], [6.041, 3.51, 15.259], [2.054, 6.657, 16.045], [9.919, 3.022, 11.163], [9.128, 6.219, 17.78], [1.757, 2.912, 18.62], [7.645, 3.384, 15.98], [3.569, 10.212, 15.642], [10.475, 9.08, 13.728], [8.85, 2.439, 14.662], [1.929, 10.49, 11.786], [3.819, 3.46, 15.933], [9.87, 5.699, 12.26], [0.946, 6.494, 14.408], [7.86, 8.0, 16.249], [6.383, 8.992, 13.502], [2.859, 1.666, 14.54], [2.037, 8.52, 19.89], [0.993, 3.214, 12.653]]}, "structure_after_r2SCAN": {"cell_angstrom": [10.5, 10.5, 29.0], "elements": "Si Si Si O Si O Si O O O O Si Si Si Si O O Si O Si Si O O Si O Si O O Si O O Si O Si O Si Si O Si Si Si O O O O O O O O Si O O O O Si O O O O O O O O O O O O O O O O O O Hf Hf O O O O O O O O O Hf O O O O O O O O Hf O O O Hf O Hf O O Hf O Hf Hf Hf O O O Hf O O Hf Hf O O Hf O O Hf Hf O O O Hf Hf O O Hf Hf O Hf O O O O Hf Hf O O Hf O O O O Nb O O O O Nb Y O O Nb Y Nb O O Y O O O Y O O O", "tags": "101111000111011101011101101001101000010001110000010101001001000001010111211112112111222122212111221211221122222222112222112121111211212112121221111111111111111111111111", "positions_angstrom": [[3.248, 6.586, 11.185], [4.583, 10.281, 6.033], [5.971, 5.775, 10.94], [0.554, 9.312, 9.619], [8.734, 0.889, 13.618], [6.164, 1.605, 10.752], [7.96, 3.932, 8.419], [3.571, 0.845, 5.275], [2.392, 4.998, 7.537], [4.312, 9.697, 13.171], [5.956, 6.726, 9.63], [8.803, 6.782, 11.806], [2.43, 1.911, 5.792], [2.88, 9.349, 12.523], [5.099, 2.749, 10.407], [2.847, 0.454, 9.513], [4.439, 0.126, 7.636], [0.805, 6.136, 12.682], [9.932, 1.533, 7.291], [7.442, 0.682, 10.98], [1.402, 0.158, 10.2], [3.78, 2.531, 11.312], [4.771, 2.489, 8.814], [8.033, 6.056, 16.332], [1.956, 9.053, 13.872], [3.667, 1.329, 8.438], [3.202, 6.279, 9.604], [2.744, 3.464, 5.364], [8.448, 7.494, 6.59], [10.098, 0.1, 13.18], [5.728, 4.217, 10.644], [3.612, 7.319, 6.32], [4.714, 6.286, 11.835], [7.721, 10.218, 5.851], [0.664, 5.128, 5.671], [2.115, 6.365, 8.368], [6.062, 6.389, 8.059], [0.524, 1.483, 10.203], [2.249, 4.91, 5.912], [8.604, 1.15, 8.145], [9.87, 1.815, 5.688], [2.134, 5.642, 11.919], [8.723, 7.838, 13.068], [9.116, 7.511, 10.399], [9.361, 3.34, 5.35], [0.924, 1.578, 5.223], [7.606, 2.42, 7.96], [9.434, 7.773, 7.868], [8.337, 8.736, 5.549], [10.228, 7.906, 9.274], [4.711, 6.505, 7.198], [7.287, 6.162, 11.81], [7.852, 10.403, 7.464], [8.416, 4.843, 15.32], [9.651, 4.77, 6.094], [9.295, 4.494, 7.666], [0.746, 6.632, 9.17], [6.132, 10.405, 5.506], [3.072, 6.178, 5.264], [7.075, 9.77, 11.576], [4.128, 8.732, 5.734], [7.008, 7.414, 7.284], [8.808, 6.131, 5.759], [6.715, 4.896, 8.048], [2.352, 7.602, 7.33], [3.037, 8.152, 11.456], [8.712, 0.802, 5.108], [3.706, 6.444, 15.213], [2.51, 1.845, 7.419], [8.525, 0.802, 9.751], [8.419, 3.929, 9.957], [8.271, 1.55, 12.186], [8.704, 1.188, 23.584], [3.132, 6.463, 19.562], [8.293, 9.706, 16.33], [10.032, 8.755, 15.379], [6.962, 9.449, 17.806], [8.674, 2.939, 21.63], [9.771, 2.894, 17.739], [7.287, 3.567, 17.614], [1.02, 8.174, 23.658], [5.498, 8.746, 15.418], [7.32, 4.64, 19.869], [2.119, 4.663, 19.594], [4.828, 4.677, 22.114], [8.708, 8.181, 23.594], [8.671, 9.928, 21.638], [9.857, 10.044, 17.534], [5.948, 2.93, 21.818], [3.458, 1.181, 23.596], [8.677, 6.439, 21.628], [1.312, 6.446, 17.94], [0.704, 6.433, 21.829], [3.431, 3.055, 19.47], [6.967, 1.603, 19.361], [9.916, 4.689, 19.85], [3.46, 8.172, 23.584], [7.418, 6.43, 23.21], [4.446, 9.455, 17.814], [10.084, 4.685, 22.115], [4.314, 6.448, 17.956], [1.948, 4.536, 16.435], [7.413, 2.934, 23.21], [3.425, 6.41, 21.636], [8.591, 6.358, 19.542], [3.422, 9.702, 19.55], [10.084, 8.18, 22.127], [3.419, 9.934, 21.639], [3.42, 2.921, 21.63], [3.458, 4.668, 23.59], [10.085, 1.182, 22.122], [1.017, 1.183, 23.652], [1.015, 4.683, 23.648], [7.416, 9.932, 23.218], [5.757, 7.839, 17.244], [4.571, 1.142, 16.485], [0.696, 2.932, 21.832], [2.169, 9.928, 23.228], [6.269, 8.178, 23.642], [0.698, 9.93, 21.844], [8.365, 2.936, 19.468], [5.916, 4.962, 18.438], [6.263, 4.681, 23.64], [6.404, 5.821, 16.588], [8.705, 4.689, 23.581], [0.705, 4.45, 18.156], [5.896, 0.696, 17.943], [7.471, 1.113, 16.612], [4.286, 1.118, 19.692], [2.168, 6.424, 23.221], [0.72, 8.452, 18.207], [1.731, -0.21, 18.514], [4.828, 1.182, 22.12], [9.856, 7.928, 19.644], [6.266, 1.187, 23.643], [9.916, 1.423, 19.974], [7.785, -0.249, 14.299], [4.836, 8.176, 22.118], [0.277, 1.204, 18.302], [5.943, 9.931, 21.834], [4.527, 8.096, 20.066], [2.168, 2.928, 23.219], [5.95, 6.427, 21.819], [4.584, 4.763, 20.034], [0.577, 7.673, 12.19], [2.038, 8.311, 16.5], [2.664, 2.555, 12.915], [3.433, 3.905, 13.778], [4.564, 3.463, 17.884], [6.842, 6.917, 18.801], [6.102, 3.102, 15.077], [2.116, 6.423, 15.872], [9.867, 2.959, 11.166], [9.131, 5.896, 17.558], [1.816, 2.548, 18.333], [7.698, 3.048, 15.825], [3.594, 9.894, 15.528], [10.478, 8.823, 13.651], [8.99, 2.084, 14.641], [1.971, 10.464, 11.756], [3.872, 3.085, 15.784], [9.865, 5.507, 12.129], [0.9, 6.29, 14.297], [7.846, 7.674, 16.071], [6.366, 8.747, 13.348], [2.821, 1.425, 14.428], [2.039, 8.163, 19.698], [0.946, 3.132, 12.649]]}, "run_times": ["melt and quench of 2 cells with the learned potential PET-MAD, 64 runs (168 atoms): 2,430 to 6,181 s each on 4 vCPUs (AMD EPYC, Intel Xeon).", "r²SCAN relaxation, 128 runs (168 atoms): 105 to 1,023 s each on 16 vCPUs (AMD EPYC, Intel Xeon).", "HSE06 single point, 4 runs (168 atoms): 433 to 1,474 s each on 16 vCPUs (AMD EPYC, Intel Xeon)."]}